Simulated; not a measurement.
{"formula": "Nb12AlSn3", "space_group": "Pmmm", "property": "Bader charges", "method": {"name": "r²SCAN, with Bader's analysis of the density", "program": "our DFT code", "known_error": "In our tests on over 100 crystals, our DFT code's and VASP's mean charges of an element differed by 0.01 e in the median, and by about 0.3 e at most, in perchlorates, where our DFT code's match a calculation with all the electrons."}, "notes": ["Sites are numbered by element in the order of the structure's list, and are given only where an element's atoms differ by 0.05 e or more.", "A Bader charge is not an oxidation state: in a salt it's usually smaller, and in an alloy it also counts how the atoms share the space.", "Our own script averages the atoms' charges, and gives any maximum of the density on a bond between two like atoms of a non-metal or metalloid to those atoms.", "Electrons between the atoms, as in an electride, count as an atom's unless the density has a maximum there.", "The values leave out spin–orbit coupling."], "structure": {"cell": {"a": 5.266, "b": 5.277, "c": 10.566}, "sites": [["Nb", "2i", 0.2625, 0, 0], ["Nb", "2j", 0.246, 0, 0.5], ["Nb", "2r", 0, 0.5, 0.1199], ["Nb", "2r", 0, 0.5, 0.3737], ["Nb", "4v", 0.5, 0.2562, 0.2431], ["Al", "1f", 0.5, 0.5, 0], ["Sn", "1h", 0.5, 0.5, 0.5], ["Sn", "2q", 0, 0, 0.2495]], "relaxed_in": "r²SCAN", "starting_structure": "a calculated one from the Alexandria database"}, "values": {"mean_charges_e": {"Nb": 0.25, "Al": -0.01, "Sn": -1.01}, "charges_of_unlike_sites_e": {"Nb1": 0.16, "Nb2": 0.32, "Nb3": 0.19, "Nb4": 0.35, "Nb5": 0.25, "Sn1": -0.95, "Sn2": -1.04}, "mean_basin_volumes_Å3": {"Nb": 17.7, "Al": 14.6, "Sn": 22.4}}, "ground_state": {"method": "r²SCAN", "program": "our DFT code", "energy_above_hull_meV_per_atom": 11, "magnetic_order": "none"}, "run_times": {"this_property": ["Our DFT code, r²SCAN single point with Bader charges (16 atoms, 294 k-points): 16 s on 16 vCPUs (AMD EPYC)."]}}